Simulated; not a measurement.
{"series": "Core levels after adsorption of PF5 on the metals, nitrides and oxides that meet in selective deposition", "what_changes": "the surface", "about": "These values are gathered from the members' own records, and the series may have further members that aren't given here. A pair of members is compared in the methods that have both. The methods disagree on it if two put it in opposite orders, each by more than any stated margin, and it's otherwise too close to tell if one is within that margin. Signs are counted likewise. A percentage is null where the mean size is within the margin. Agreement between methods doesn't show that they're right.", "quantities": [{"quantity": "P 2p3/2 binding energy from the clean face's vacuum level, in eV", "methods_and_checks": ["Plane-wave PAW DFT in VASP 6.6.1, as the difference of total energies with and without a core hole, corrected on a surface for the hole's periodic images. Each functional takes the same structure, which r²SCAN+rVV10 in our DFT code relaxed, mostly from a learned potential's proposal. Each element's binding energies are tied to one measured line, so the functionals' agreement on their size shows little, and it's their changes between members that test them. The runs have a frozen core, and on our test molecules r²SCAN's 2p shifts of Al, Si, P and S were on average 6 to 7% larger than all-electron PySCF's, by up to 0.6 eV, and some metals' were off by as large a share or more. A small shift whose initial- and final-state parts nearly cancel can be off by a larger one. A member with unlike atoms of an element gives the sort that its note names. Unless the quantity names an element, that atom can be of another element from one member to the next, as the one that binds comes first. Outside metals each face has its own zero, its vacuum level, so a change of binding energy between faces includes that of their potentials, and spectra wouldn't show it as it stands. Members can differ in their site and coverage, and their own records have the known errors."], "members": [{"member": "hydroxylated α-Al₂O₃(0001), with 15.3 bridging OH per nm²", "note": "2p3/2 of P in PF5, bonded to 5 F, and to O of the surface; its sort is unchecked against measurements", "r²SCAN": 140.75, "HSE06": 140.88, "PBEsol": 140.3}, {"member": "α-cristobalite SiO₂(101) with 4.9 single silanols per nm²", "note": "2p3/2 of P in PF5, bonded to 5 F, and to O of the surface; its sort is unchecked against measurements", "r²SCAN": 142.61, "HSE06": 142.81, "PBEsol": 142.1}], "agreement": {"margin": 0.1, "all methods": {"on_each_member's_sign": {"agree": 2, "disagree": 0}, "on_each_pair's_order": {"agree": 1, "disagree": 0}}, "HSE06 against r²SCAN": {"on_each_member's_sign": {"agree": 2, "disagree": 0}, "on_each_pair's_order": {"agree": 1, "disagree": 0}, "mean_difference": 0.165, "mean_absolute_difference_as_percent_of_the_mean_size": 0.1, "mean_absolute_difference_in_changes_between_members_as_percent_of_their_mean_size": 3.8}, "PBEsol against r²SCAN": {"on_each_member's_sign": {"agree": 2, "disagree": 0}, "on_each_pair's_order": {"agree": 1, "disagree": 0}, "mean_difference": -0.48, "mean_absolute_difference_as_percent_of_the_mean_size": 0.3, "mean_absolute_difference_in_changes_between_members_as_percent_of_their_mean_size": 3.2}}}, {"quantity": "shift from free PF5's P bonded to 5 F, in eV", "methods_and_checks": ["Plane-wave PAW DFT in VASP 6.6.1, as the difference of total energies with and without a core hole, corrected on a surface for the hole's periodic images. Each functional takes the same structure, which r²SCAN+rVV10 in our DFT code relaxed, mostly from a learned potential's proposal. Each element's binding energies are tied to one measured line, so the functionals' agreement on their size shows little, and it's their changes between members that test them. The runs have a frozen core, and on our test molecules r²SCAN's 2p shifts of Al, Si, P and S were on average 6 to 7% larger than all-electron PySCF's, by up to 0.6 eV, and some metals' were off by as large a share or more. A small shift whose initial- and final-state parts nearly cancel can be off by a larger one. A member with unlike atoms of an element gives the sort that its note names. Unless the quantity names an element, that atom can be of another element from one member to the next, as the one that binds comes first. Outside metals each face has its own zero, its vacuum level, so a change of binding energy between faces includes that of their potentials, and spectra wouldn't show it as it stands. Members can differ in their site and coverage, and their own records have the known errors."], "members": [{"member": "hydroxylated α-Al₂O₃(0001), with 15.3 bridging OH per nm²", "note": "2p3/2 of P in PF5, bonded to 5 F, and to O of the surface; counted from free PF5's P bonded to 5 F; its sort is unchecked against measurements", "r²SCAN": -3.75, "HSE06": -3.8, "PBEsol": -3.72}, {"member": "α-cristobalite SiO₂(101) with 4.9 single silanols per nm²", "note": "2p3/2 of P in PF5, bonded to 5 F, and to O of the surface; counted from free PF5's P bonded to 5 F; its sort is unchecked against measurements", "r²SCAN": -1.89, "HSE06": -1.87, "PBEsol": -1.91}], "agreement": {"margin": 0.1, "all methods": {"on_each_member's_sign": {"agree": 2, "disagree": 0}, "on_each_pair's_order": {"agree": 1, "disagree": 0}}, "HSE06 against r²SCAN": {"on_each_member's_sign": {"agree": 2, "disagree": 0}, "on_each_pair's_order": {"agree": 1, "disagree": 0}, "mean_difference": -0.015, "mean_absolute_difference_as_percent_of_the_mean_size": 1.2, "mean_absolute_difference_in_changes_between_members_as_percent_of_their_mean_size": 3.8}, "PBEsol against r²SCAN": {"on_each_member's_sign": {"agree": 2, "disagree": 0}, "on_each_pair's_order": {"agree": 1, "disagree": 0}, "mean_difference": 0.005, "mean_absolute_difference_as_percent_of_the_mean_size": 0.9, "mean_absolute_difference_in_changes_between_members_as_percent_of_their_mean_size": 2.7}}}, {"quantity": "F 1s binding energy from the clean face's vacuum level, in eV", "methods_and_checks": ["Plane-wave PAW DFT in VASP 6.6.1, as the difference of total energies with and without a core hole, corrected on a surface for the hole's periodic images. Each functional takes the same structure, which r²SCAN+rVV10 in our DFT code relaxed, mostly from a learned potential's proposal. Each element's binding energies are tied to one measured line, so the functionals' agreement on their size shows little, and it's their changes between members that test them. The runs have a frozen core, and on our test molecules r²SCAN's 2p shifts of Al, Si, P and S were on average 6 to 7% larger than all-electron PySCF's, by up to 0.6 eV, and some metals' were off by as large a share or more. A small shift whose initial- and final-state parts nearly cancel can be off by a larger one. A member with unlike atoms of an element gives the sort that its note names. Unless the quantity names an element, that atom can be of another element from one member to the next, as the one that binds comes first. Outside metals each face has its own zero, its vacuum level, so a change of binding energy between faces includes that of their potentials, and spectra wouldn't show it as it stands. Members can differ in their site and coverage, and their own records have the known errors."], "members": [{"member": "hydroxylated α-Al₂O₃(0001), with 15.3 bridging OH per nm²", "note": "1s of F in PF5, bonded to P; the mean of 1 at 690.89 and 4 at 690.89 in r²SCAN; its sort is unchecked against measurements", "r²SCAN": 690.89, "HSE06": 690.8, "PBEsol": 690.84}, {"member": "α-cristobalite SiO₂(101) with 4.9 single silanols per nm²", "note": "1s of F in PF5, bonded to P; its sort is unchecked against measurements", "r²SCAN": 693.08, "HSE06": 693.06, "PBEsol": 692.98}], "agreement": {"margin": 0.1, "all methods": {"on_each_member's_sign": {"agree": 2, "disagree": 0}, "on_each_pair's_order": {"agree": 1, "disagree": 0}}, "HSE06 against r²SCAN": {"on_each_member's_sign": {"agree": 2, "disagree": 0}, "on_each_pair's_order": {"agree": 1, "disagree": 0}, "mean_difference": -0.055, "mean_absolute_difference_as_percent_of_the_mean_size": 0.0, "mean_absolute_difference_in_changes_between_members_as_percent_of_their_mean_size": 3.2}, "PBEsol against r²SCAN": {"on_each_member's_sign": {"agree": 2, "disagree": 0}, "on_each_pair's_order": {"agree": 1, "disagree": 0}, "mean_difference": -0.075, "mean_absolute_difference_as_percent_of_the_mean_size": 0.0, "mean_absolute_difference_in_changes_between_members_as_percent_of_their_mean_size": 2.3}}}, {"quantity": "shift from free PF5's F bonded to P, in eV", "methods_and_checks": ["Plane-wave PAW DFT in VASP 6.6.1, as the difference of total energies with and without a core hole, corrected on a surface for the hole's periodic images. Each functional takes the same structure, which r²SCAN+rVV10 in our DFT code relaxed, mostly from a learned potential's proposal. Each element's binding energies are tied to one measured line, so the functionals' agreement on their size shows little, and it's their changes between members that test them. The runs have a frozen core, and on our test molecules r²SCAN's 2p shifts of Al, Si, P and S were on average 6 to 7% larger than all-electron PySCF's, by up to 0.6 eV, and some metals' were off by as large a share or more. A small shift whose initial- and final-state parts nearly cancel can be off by a larger one. A member with unlike atoms of an element gives the sort that its note names. Unless the quantity names an element, that atom can be of another element from one member to the next, as the one that binds comes first. Outside metals each face has its own zero, its vacuum level, so a change of binding energy between faces includes that of their potentials, and spectra wouldn't show it as it stands. Members can differ in their site and coverage, and their own records have the known errors."], "members": [{"member": "hydroxylated α-Al₂O₃(0001), with 15.3 bridging OH per nm²", "note": "1s of F in PF5, bonded to P; the mean of 1 at -3.94 and 4 at -3.94 in r²SCAN; counted from free PF5's F bonded to P (the mean of 5 such atoms, at 694.83 eV in r²SCAN, which lie from 694.15 to 695.28); its sort is unchecked against measurements", "r²SCAN": -3.94, "HSE06": -4.01, "PBEsol": -3.91}, {"member": "α-cristobalite SiO₂(101) with 4.9 single silanols per nm²", "note": "1s of F in PF5, bonded to P; counted from free PF5's F bonded to P (the mean of 5 such atoms, at 694.83 eV in r²SCAN, which lie from 694.15 to 695.28); its sort is unchecked against measurements", "r²SCAN": -1.74, "HSE06": -1.75, "PBEsol": -1.77}], "agreement": {"margin": 0.1, "all methods": {"on_each_member's_sign": {"agree": 2, "disagree": 0}, "on_each_pair's_order": {"agree": 1, "disagree": 0}}, "HSE06 against r²SCAN": {"on_each_member's_sign": {"agree": 2, "disagree": 0}, "on_each_pair's_order": {"agree": 1, "disagree": 0}, "mean_difference": -0.04, "mean_absolute_difference_as_percent_of_the_mean_size": 1.4, "mean_absolute_difference_in_changes_between_members_as_percent_of_their_mean_size": 2.7}, "PBEsol against r²SCAN": {"on_each_member's_sign": {"agree": 2, "disagree": 0}, "on_each_pair's_order": {"agree": 1, "disagree": 0}, "mean_difference": 0.0, "mean_absolute_difference_as_percent_of_the_mean_size": 1.1, "mean_absolute_difference_in_changes_between_members_as_percent_of_their_mean_size": 2.7}}}, {"quantity": "shift from the substrate's own line, of a surface atom that the species has changed, in eV", "methods_and_checks": ["Plane-wave PAW DFT in VASP 6.6.1, as the difference of total energies with and without a core hole, corrected on a surface for the hole's periodic images. Each functional takes the same structure, which r²SCAN+rVV10 in our DFT code relaxed, mostly from a learned potential's proposal. Each element's binding energies are tied to one measured line, so the functionals' agreement on their size shows little, and it's their changes between members that test them. The runs have a frozen core, and on our test molecules r²SCAN's 2p shifts of Al, Si, P and S were on average 6 to 7% larger than all-electron PySCF's, by up to 0.6 eV, and some metals' were off by as large a share or more. A small shift whose initial- and final-state parts nearly cancel can be off by a larger one. A member with unlike atoms of an element gives the sort that its note names. Unless the quantity names an element, that atom can be of another element from one member to the next, as the one that binds comes first. Outside metals each face has its own zero, its vacuum level, so a change of binding energy between faces includes that of their potentials, and spectra wouldn't show it as it stands. Members can differ in their site and coverage, and their own records have the known errors."], "members": [{"member": "hydroxylated α-Al₂O₃(0001), with 15.3 bridging OH per nm²", "note": "1s of surface O bonded to H and Al, and to P of the species; its sort is unchecked against measurements", "r²SCAN": 2.75, "HSE06": 2.79, "PBEsol": 2.57}, {"member": "α-cristobalite SiO₂(101) with 4.9 single silanols per nm²", "note": "1s of surface O bonded to H and Si, and to P of the species; its sort is unchecked against measurements", "r²SCAN": 1.89, "HSE06": 1.93, "PBEsol": 1.81}], "agreement": {"margin": 0.1, "all methods": {"on_each_member's_sign": {"agree": 2, "disagree": 0}, "on_each_pair's_order": {"agree": 1, "disagree": 0}}, "HSE06 against r²SCAN": {"on_each_member's_sign": {"agree": 2, "disagree": 0}, "on_each_pair's_order": {"agree": 1, "disagree": 0}, "mean_difference": 0.04, "mean_absolute_difference_as_percent_of_the_mean_size": 1.7, "mean_absolute_difference_in_changes_between_members_as_percent_of_their_mean_size": 0.0}, "PBEsol against r²SCAN": {"on_each_member's_sign": {"agree": 2, "disagree": 0}, "on_each_pair's_order": {"agree": 1, "disagree": 0}, "mean_difference": -0.13, "mean_absolute_difference_as_percent_of_the_mean_size": 5.6, "mean_absolute_difference_in_changes_between_members_as_percent_of_their_mean_size": 11.6}}}]}